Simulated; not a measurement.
{"formula": "Tb3WO6(BO3)", "space_group": "P6_3", "property": "point defect", "of": {"defect": "Fe on W's site"}, "method": {"name": "r²SCAN supercell at one k-point, searched from several starting structures in PBEsol, corrected for its size, and set against HSE06's band edges", "program": "VASP 6.6.1, with our DFT code for the band edges and the permittivity, and pydefect 0.10.1 for the correction", "known_error": "Twenty-nine levels of Ti to Cu, nearly all in tetrahedral semiconductors, were 0.2 eV from measured ones on average, but both in gaps of over 3.5 eV were 0.8 too high; formation energies were 0.5 eV off for Schottky and Frenkel pairs, nearly all in halides, and a like calculation of neutral oxygen vacancies was 0.8 eV off."}, "notes": ["Charges from +4 to −4 were calculated, in a supercell of 84 atoms whose images lie 10.0 Å apart. There, at one mean-value k-point, away from Γ, VASP relaxed 45 defect structures with PBEsol, and then, with r²SCAN, the best at each charge that the defect held. A relaxation stops, often at its first step in the second functional, once it is predicted to gain under 4 meV more in the first or 8 meV in the second, and that gain is counted. One that runs out of steps may have up to 50 meV left. The size correction (after Kumagai and Oba) uses a static permittivity of 14.2 to 15.8 by axis.", "Only the nearest neighbours are listed, so longer bonds may be left out.", "The remaining notes are on the crystal's structure and ground state.", "Tb is calculated as trivalent, with its 4f electrons held in the core, so their moment and levels are left out. Its PAW file is pslibrary's, regenerated with an added f projector that was set by agreement with VASP.", "Tb's filled 4f level can really lie above the anions' bands, and narrow the gap greatly.", "The gap in r²SCAN is usually too narrow, unless a real 4f level lies inside it.", "The ground state's values with spin–orbit coupling are our DFT code's without it, plus the changes that VASP finds in r²SCAN, since our DFT code can't add it with our PAW files that hold 4f electrons in the core."], "caution": "Some of these results are doubtful; see the notes after them.", "values": {"stable_charges": null, "transition_levels": null}, "structure": {"cell": {"a": 8.478, "c": 5.363}, "sites": [["Tb", "6c", 0.0833, 0.358, 0], ["W", "2b", "1/3", "2/3", 0.458], ["B", "2a", 0, 0, 0.3368], ["O", "6c", 0.0523, 0.181, 0.3462], ["O", "6c", 0.1337, 0.619, 0.2245], ["O", "6c", 0.1977, 0.7315, 0.6653]], "relaxed_in": "r²SCAN", "starting_structure": "a calculated one from the Materials Project"}, "ground_state": {"method": "r²SCAN", "program": "our DFT code", "energy_above_hull_meV_per_atom": 3, "magnetic_order_without_4f_moments": "none"}, "notes_on_the_results": {"notes": ["The band edges are HSE06's, by our DFT code, 4.9 eV apart. Aligned by the mean electrostatic potential, HSE06's valence-band top lies 0.74 eV below r²SCAN's, and its conduction-band bottom 0.40 eV above r²SCAN's, whose gap is 3.72 eV with the supercell's settings. These values leave out spin–orbit coupling, which narrows the ground state's gap by 0.06 eV. The 4f electrons of Tb are held in the core, so any band edge, level or trapping that they would bring is left out. Unless it is said below, a deep level stays put while those edges move, so its depth changes by that edge's shift.", "The defect's levels aren't settled, since at a charge of −4 a run didn't finish or didn't settle.", "The study goes on without counting those runs of the defect, so none of the numbers below is settled. As the Fermi level rises through the gap, the defect's charge goes from +3 to +2, then +1, then −1, then −2, then −3. (+3/+2) lies 0.24 eV above the valence-band top and 4.62 eV below the conduction-band bottom. (+2/+1) lies 0.69 eV above the valence-band top and 4.17 eV below the conduction-band bottom. (+1/−1) lies 1.69 eV above the valence-band top and 3.17 eV below the conduction-band bottom. It takes more than one electron at once (negative U), and there the charge 0 lies 0.20 eV higher. (−1/−2) lies 3.09 eV above the valence-band top and 1.77 eV below the conduction-band bottom. (−2/−3) lies 3.33 eV above the valence-band top and 1.53 eV below the conduction-band bottom.", "At a charge of −3, with five unpaired electrons and 84% of the atoms' spin on one Fe, it has 6 O at 1.95 to 2.16 Å, where W had 6 O at 1.87 to 1.98 Å. At a charge of −2, with four unpaired electrons and 86% of the atoms' spin on one Fe, it has 5 O at 1.81 to 1.97 Å, where W had 6 O at 1.87 to 1.98 Å (of which 1 O is now 2.33 Å away). At a charge of −1, with three unpaired electrons and 88% of the atoms' spin on one Fe, it has 6 O at 1.81 to 1.97 Å, where W had 6 O at 1.87 to 1.98 Å. At a charge of +1, with three unpaired electrons and 83% of the atoms' spin on one Fe, it has 6 O at 1.78 to 2.02 Å, where W had 6 O at 1.87 to 1.98 Å, and lies 0.3 Å off the site, and one O atom has moved 0.9 Å off its site, and two O have formed a bond of 1.44 Å. At a charge of +2, with four unpaired electrons and 61% of the atoms' spin on one Fe, it has 6 O at 1.74 to 2.13 Å, where W had 6 O at 1.87 to 1.98 Å, and lies 0.5 Å off the site, and one O atom has moved 1.1 Å off its site, and two O have formed a bond of 1.36 Å.", "Formation energy, not settled: 1.44 eV with the Fermi level in mid-gap (−0.44 eV at the valence-band top and −4.29 eV at the conduction-band bottom), under the conditions of growth that favour the defect most, with chemical potentials, counted from the elements at 0 K, of −2.74 eV for Fe and −7.20 eV for W, in equilibrium with O₂ gas at 1000 K and 1 bar, solid Tb₂WO₆ from the Materials Project, solid TbFeO₃ from the Materials Project and solid Tb₆WO₁₂ (structure by analogy). Where the energy is below zero, the defect would form until it had moved the Fermi level. The competing phases have Tb only as trivalent, so a real phase with another valence could raise the defect's least cost. These energies put the crystal 3 meV per atom above its competing phases of other formulas, which is within the functional's error, so it is taken as level with them, which narrows the chemical potentials' range or fixes them.", "At a charge of +1 the defect can capture an electron from the conduction-band bottom, which frees 2.97 eV. Its luminescence isn't settled, since its levels aren't, so these numbers are only for information. The atoms then move, by 6.2 amu^½ Å in mass-weighted distance, and give 1.32 eV to phonons, so the emission peaks at 1.65 eV. Of that relaxation, 0.34 eV is the correction for the cell's size, mostly for the ions' polarisation beyond it. The motion and its forces are only those within the cell. By the forces that set off that motion, the phonons' mean energy is 66 meV, and so the Huang–Rhys factor is 20. That makes the band 0.69 eV wide at half its height in the cold, and 0.75 eV at 300 K. The two states' parabolas cross 0.52 eV up, which is the classical barrier to capture without light. Any error in HSE06's gap passes into these energies. This capture is at the level (+1/0), 1.89 eV above the valence-band top and 2.97 eV below the conduction-band bottom. That isn't among the levels above, since the state at a charge of 0 misses being stable by 0.20 eV where it comes nearest. In that state, with four unpaired electrons and 65% of the atoms' spin on one Fe, it has 6 O at 1.80 to 1.93 Å, where W had 6 O at 1.87 to 1.98 Å.", "At a charge of −4 at least one starting structure didn't settle, or rearranged the whole cell, and is left out. Where Fe has a partly filled d or f shell, its levels are less sure, since r²SCAN misplaces such a shell. The spin isn't settled, since with three unpaired electrons the charge of +3 lies only about 0.05 eV higher than with one. A real Tb ion may take a hole itself, and turn tetravalent, so a state or level that has holes on other atoms may not be real. That near the valence-band top, and at so high a charge, (+3/+2) may not lie in the gap at all, given the error of the correction for the cell's size."]}, "run_times": {"this_property": ["Our DFT code, r²SCAN single point (28 atoms, 45 k-points): 21 s on 4 vCPUs (AMD EPYC).", "Our DFT code, HSE06 single point with band energies (28 atoms, 36 k-points, bands at 2 k-points): 3.3 min on 16 vCPUs (Intel Xeon).", "Our DFT code, r²SCAN single point with band energies (28 atoms, 96 k-points, bands at 4 k-points): 22 s on 4 vCPUs (Intel Xeon).", "Our DFT code, r²SCAN DFPT Γ-point phonons, permittivity and Born charges with their ground state (28 atoms, 45 k-points): 39 min on 4 vCPUs (AMD EPYC 9R45).", "pydefect, finite-size charge corrections, 52 runs: 2 to 4 s each on 4 vCPUs, summing to 2.1 min.", "Its runs, timed or not, include those on the perfect crystal, and any on an element, but not those behind its hull of competing phases."]}}